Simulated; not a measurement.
{"formula": "MnSi2O5", "space_group": "C2/c", "property": "Bader charges", "method": {"name": "r²SCAN+U (U = 1.7 eV on Mn), with Bader's analysis of the density", "program": "our DFT code", "known_error": "In our tests on over 100 crystals, our DFT code's and VASP's mean charges of an element differed by 0.01 e in the median, and by about 0.3 e at most, in perchlorates, where our DFT code's match a calculation with all the electrons."}, "notes": ["A Bader charge is not an oxidation state: in a salt it's usually smaller, and in an alloy it also counts how the atoms share the space.", "Our own script averages the atoms' charges, and gives any maximum of the density on a bond between two like atoms of a non-metal or metalloid to those atoms.", "The remaining notes are on the crystal's structure and ground state.", "The measured crystal that matches it was made under high pressure, and may be only metastable at normal pressure.", "In our tests on oxides of divalent Mn or Ni, the gap in r²SCAN with a U was mostly too narrow, by up to 1.8 eV.", "r²SCAN+U can choose the wrong magnetic order, or give one to a crystal that really has none."], "structure": {"cell": {"a": 6.36, "b": 8.152, "c": 6.598, "beta": 114.64}, "sites": [["Mn", "4e", 0, 0.32, 0.25], ["Si", "4a", 0, 0, 0], ["Si", "4e", 0, 0.6758, 0.25], ["O", "4e", 0, 0.0649, 0.25], ["O", "8f", 0.0892, 0.2081, 0.6006], ["O", "8f", 0.1986, 0.4496, 0.9062]], "relaxed_in": "r²SCAN+U (U = 1.7 eV on Mn)", "starting_structure": "a measured one from the Crystallography Open Database"}, "values": {"mean_charges_e": {"Mn": 1.58, "Si": 3.34, "O": -1.65}, "mean_basin_volumes_Å3": {"Mn": 10.3, "Si": 2.6, "O": 12.4}}, "ground_state": {"method": "r²SCAN+U", "program": "our DFT code", "energy_above_hull_meV_per_atom": 73, "magnetic_order": "antiferromagnetic"}, "run_times": {"this_property": ["Our DFT code, r²SCAN+U single point with Bader charges (16 atoms, 294 k-points, spin-polarised): 28 s on 16 vCPUs (AMD EPYC)."]}}